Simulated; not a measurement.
{"formula": "NaBiO3", "space_group": "R-3", "property": "the band gap in LAK, TASK, mTASK or HLE17, semilocal stand-ins for a hybrid", "method": {"name": "a meta-GGA made for gaps, starting from the crystal as relaxed in r²SCAN", "program": "VASP 6.6.1", "settings": {"functional": "LAK"}, "run_in": "LAK", "in_general": "Each meta-GGA is self-consistent on the ground state's structure and magnetic order, without spin–orbit coupling. In our tests against measured gaps, mean errors for s–p semiconductors and wide-gap insulators were: TASK +0.1 and −0.5 eV, mTASK +0.4 and +0.5, LAK −0.2 and −2.4, HLE17 −0.3 and −1.7, and r²SCAN −0.6 and −2.5. All were low for oxides with empty d shells, and TASK averaged −0.7 in oxides and fluorides. VASP gives the levels, and our own scripts find the band edges. Any check in GPAW calls Libxc through a wrapper of our own for LAK and HLE17, and makes some of its PAW files afresh."}, "values": {"band_gap_in_LAK_in_eV": 1.75, "excess_of_the_least_direct_gap_over_the_band_gap_in_LAK_in_eV": 0.14}, "structure": {"cell": {"a": 5.586, "c": 15.893}, "sites": [["Na", "6c", 0, 0, 0.1388], ["Bi", "6c", 0, 0, 0.3433], ["O", "18f", 0.0169, 0.3869, 0.9254]], "relaxed_in": "r²SCAN", "starting_structure": "a measured one from the Crystallography Open Database"}, "notes_on_the_results": {"notes": ["Band gap in LAK, by VASP, on the structure that r²SCAN gave: 1.75 eV, indirect, from a point near k = (0.55, −0.37, 0.37) to Γ. The least direct gap is 1.90 eV, at Γ. Here k is in the reciprocal axes of the conventional cell.", "Band gap in r²SCAN itself, by our DFT code in the ground state: 1.72 eV, indirect, from a point near k = (0.55, −0.37, 0.37) to Γ."]}, "run_times": {"this_calculation": ["VASP, LAK ground state and band-edge search (10 atoms, 4×4×4 k-mesh): 3.6 min on 16 vCPUs (AMD EPYC)."]}}